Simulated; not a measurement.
{"step": "O–H → H on another O, sought towards the channel's middle, in a cell of charge +1", "site": "one of the stack's own O atoms", "place": "1.9 Å into the amorphous SiO₂ from interface 1, rutile SnO₂(101) under amorphous SiO₂", "stack": "amorphous SiO₂ on rutile SnO₂(101)", "series": ["a proton's hop in amorphous SiO₂, towards the channel's middle, in a stack of amorphous SiO₂ on rutile SnO₂(101), by its depth at interface 1, rutile SnO₂(101) under amorphous SiO₂"], "model": "The clean cell has 270 atoms and is 12.4 × 11.1 Å in the plane. It repeats 13 Å of rutile SnO₂ and 13 Å of amorphous SiO₂, with no vacuum. The periodic stack has 13 Å of rutile SnO₂(101), at its own lattice, and 13 Å of amorphous SiO₂, with two abrupt interfaces and no hydrogen. The glass was melted and quenched between the crystal's faces, with springs to keep the crystal whole, on the learned potential NEP89, and then annealed on the learned potential PET-MAD, while a restraint kept the layers from polarising along the normal. This one was chosen from 8 that r²SCAN relaxed, by their energies, gaps, built-in fields and odd coordinations. r²SCAN aged it by keeping whichever of 210 local disturbances lowered it, and relaxed its atoms and its period. In r²SCAN its highest filled orbital is a tail state, mostly on one O atom. It is one model of many possible local structures. In HSE06 the clean stack has filled states on O up to 0.5 eV over the crystal's valence edge, which can take a hole from a defect.", "method": "Plane-wave PAW DFT in our DFT code, with waves that fade out about a cutoff of 510 eV and end at 561, the one k-point (¼, ¼, ¼) and 0.01 eV of Gaussian smearing. A model of springs sketched routes for this step, with its possible partners and the sides from which they meet. A learned potential followed those, and proposed 4 routes. The meta-GGA r²SCAN took a single point at each one's top, and relaxed the ends of each, with all atoms free in a fixed lattice. It ran a climbing-image nudged elastic band of five inner images on 2 of them, and the one with about the lowest top is given, with a preference for the named bonds and for low ends. The screened hybrid HSE06 then relaxed that route's ends and band again. The values in the double range-separated hybrid HISS are single points on HSE06's structures. A charge's periodic images are removed by this study's own solution of Komsa and Pasquarello's model for layered dielectrics. A band edge is the bulk's in the same functional, lined up by the potential in its layer. Every functional's start, top and end were solved with a search for lower electronic states. This is one step at one site of one model, and another mechanism can be lower. The energies have no vibrations, tunnelling or temperature.", "known_errors": "Against 10 measured activation energies of H₂'s reaction with dangling bonds and of the H's loss, with zero-point terms, HSE06 was 0.35 eV off on average (16% of their size). That missed our marks, but beat predicting no change between like cases. The others' mean misses were: HISS 0.36 eV (17%), r²SCAN 0.39 eV (18%). At the Si and Ge of a channel, its barriers counted from H₂ in the gas were on average 0.33 eV too low (21%), and its energies to free an H atom 0.48 eV too high (18%). Some of the measured barriers count from H₂ dissolved in the oxide, which could move that first error by 0.1 eV (6%) either way. Those are all in Si, SiGe, SiC or SiO₂, and no other material's, passivant's or step's energy was checked. In 162 cases drawn at random, a wider search from another seed found a top over 0.1 eV lower in r²SCAN for 11, by up to 1.05 eV (65% of its barrier). In 124 cases, VASP's r²SCAN barrier on the same structures differed by 0.01 eV on average (0.9%).", "conventions": "The reaction energy is the end's less the start's. Each is this route's own local minimum, with the reactants or the products side by side, and their lowest form can lie well under it. Atoms keep their numbers in the clean stack, but for added ones and the site's own H, which follow those, and z runs across the layers. Each near atom is given in one periodic image, so a bond may cross the cell's edge. An IAO charge is an atom's charge in our DFT code's intrinsic atomic orbitals. This thin cell's gap is wider than the bulk's, so it can hold a carrier on atoms that it would leave in a thick layer.", "bonds_in_HSE06": {"broken": ["O244–H271"], "formed": ["O227–H271"]}, "barrier_eV": {"HSE06": 1.08, "HISS": 1.18, "r²SCAN": 1.08}, "reverse_barrier_eV": {"HSE06": 0.33, "HISS": 0.37, "r²SCAN": 0.32}, "reaction_energy_eV": {"HSE06": 0.75, "HISS": 0.81, "r²SCAN": 0.76}, "agreement_of_the_functionals": {"spread_of_the_barrier": "0.10 eV, or 9% of HSE06's barrier", "all_give_the_reaction_energy_one_sign": true}, "paths": {"HSE06": {"distance_along_it_angstrom": [0.0, 0.35, 0.81, 1.14, 1.55, 2.02, 2.4], "uncorrected_energy_eV": [0.0, 0.02, 0.21, 0.55, 1.09, 0.83, 0.78], "lengths_angstrom": {"O227–H271": [2.34, 2.28, 1.97, 1.63, 1.17, 0.99, 0.98], "O244–H271": [1.0, 0.99, 0.98, 1.0, 1.28, 1.81, 2.01]}}, "r²SCAN": {"distance_along_it_angstrom": [0.0, 0.4, 0.75, 1.14, 1.55, 1.98, 2.4], "uncorrected_energy_eV": [0.0, 0.03, 0.16, 0.56, 1.09, 0.85, 0.79], "lengths_angstrom": {"O227–H271": [2.34, 2.27, 2.03, 1.63, 1.17, 1.0, 0.99], "O244–H271": [1.0, 1.0, 0.98, 1.0, 1.3, 1.79, 2.03]}}}, "hydrogen's_vibrations_in_r²SCAN": {"moving_atoms_with_all_others_held": ["H271"], "harmonic_modes_per_cm": {"start": [847, 1280, 2962], "top": ["994i", 1270, 1794], "end": [1006, 1067, 3238]}, "zero_point_energy_to_add_eV": {"barrier": {"H": -0.126, "D": -0.089}, "reverse_barrier": {"H": -0.139, "D": -0.099}, "reaction_energy": {"H": 0.014, "D": 0.01}}}, "rates": {"about": "Estimates as (kT/h) exp(−barrier/kT), with any zero-point term above, and with no entropy or tunnelling. They are for atoms that already lie as at that end, so the supply of a reactant isn't in them. A barrier under 0.15 eV has none, nor has a path with no top between its ends, or an end that is held or that lies over a dip. The isotope ratio is from the harmonic partition functions of the modes above. An error of 0.1 eV is a factor of 18 at 125 °C, and of 6 at 400 °C.", "forward at 125 °C": {"log10_per_second": {"HSE06": 0.8, "HISS": -0.4, "r²SCAN": 0.8}, "spread_in_decades": 1.2, "rate_over_that_with_D_for_every_moving_H": 3.1}, "forward at 400 °C": {"log10_per_second": {"HSE06": 6.0, "HISS": 5.3, "r²SCAN": 6.0}, "spread_in_decades": 0.7, "rate_over_that_with_D_for_every_moving_H": 2.1}, "reverse at 125 °C": {"log10_per_second": {"HSE06": 10.5, "HISS": 10.0, "r²SCAN": 10.6}, "spread_in_decades": 0.6, "rate_over_that_with_D_for_every_moving_H": 3.5}, "reverse at 400 °C": {"log10_per_second": {"HSE06": 11.7, "HISS": 11.4, "r²SCAN": 11.8}, "spread_in_decades": 0.4, "rate_over_that_with_D_for_every_moving_H": 2.2}}, "electrons_in_HSE06": {"gap of rutile SnO₂, eV": 2.86, "start": {"iao_charges": {"H271": 0.4, "O227": -0.87, "O244": -0.78}}, "top": {"iao_charges": {"H271": 0.4, "O227": -0.8, "O244": -0.87}}, "end": {"iao_charges": {"H271": 0.41, "O227": -0.73, "O244": -0.94}}}, "ends_in_HSE06": {"start": [{"atom": "H271", "bonds_angstrom": {"O244": 0.996}}, {"atom": "O227", "bonds_angstrom": {"Si162": 1.69, "Sn41": 2.175, "Sn44": 2.187}, "bond_angles_degrees": [110.9, 123.0, 124.7]}, {"atom": "O244", "bonds_angstrom": {"H271": 0.996, "Si169": 1.701, "Si162": 1.942}, "bond_angles_degrees": [103.6, 114.9, 120.2]}], "end": [{"atom": "H271", "bonds_angstrom": {"O227": 0.984}}, {"atom": "O227", "bonds_angstrom": {"H271": 0.984, "Si162": 1.918, "Sn41": 2.198, "Sn44": 2.443}, "bond_angles_degrees": [93.9, 98.7, 106.5, 114.5, 114.6, 122.4]}, {"atom": "O244", "bonds_angstrom": {"Si169": 1.63, "Si162": 1.67}, "bond_angles_degrees": [121.9]}]}, "near_atoms_in_HSE06_angstrom": {"start": {"H271": [-0.2, 0.86, 0.55], "O227": [0.0, -0.94, -0.94], "O244": [-0.44, 0.14, 1.2], "Si162": [-0.09, -1.67, 0.59], "O267": [0.35, 2.38, 0.01], "Si169": [0.24, 0.69, 2.66], "Sn44": [-1.75, -0.2, -2.01], "O269": [1.3, -1.7, 1.45], "O253": [1.5, 1.53, 2.13], "O122": [-0.61, 1.37, -2.56], "Sn41": [1.96, -1.27, -1.84], "O204": [2.94, 0.33, -0.79], "O220": [-1.35, -2.2, 1.37], "O141": [-2.78, -1.47, -0.94], "O258": [0.24, -3.3, -0.13], "Si184": [1.6, 2.75, 1.02], "O213": [0.67, -0.55, 3.59], "O270": [-0.97, 1.32, 3.49], "O199": [2.7, -2.52, -0.49], "O93": [1.63, -0.17, -3.52], "O107": [-1.15, -0.96, -3.72], "O119": [1.09, -2.9, -2.76], "Si167": [-2.61, -2.17, 2.37], "O240": [-2.29, -1.05, 3.48]}, "top, those over 0.1 Å from the start": {"H271": [0.0, 0.0, 0.0], "O227": [0.08, -0.82, -0.82], "O244": [-0.45, -0.11, 1.19], "Si162": [-0.12, -1.79, 0.73], "Si169": [0.22, 0.59, 2.55], "O269": [1.32, -1.87, 1.51], "O253": [1.47, 1.43, 2.02], "O220": [-1.35, -2.46, 1.47], "O141": [-2.69, -1.44, -0.88], "O270": [-0.98, 1.25, 3.38], "Si167": [-2.63, -2.25, 2.43]}, "end, those over 0.1 Å from the start": {"H271": [0.32, 0.14, -0.46], "O227": [0.19, -0.76, -0.84], "O244": [-0.57, -0.18, 1.31], "Si162": [-0.14, -1.72, 0.79], "Si169": [0.18, 0.54, 2.57], "Sn44": [-1.83, -0.12, -2.06], "O269": [1.34, -1.85, 1.51], "O253": [1.44, 1.36, 2.0], "Sn41": [2.06, -1.3, -1.85], "O220": [-1.31, -2.55, 1.52], "O141": [-2.62, -1.41, -0.85], "O258": [0.24, -3.18, -0.2], "Si184": [1.55, 2.65, 0.99], "Si167": [-2.59, -2.27, 2.45], "O240": [-2.25, -1.15, 3.54]}}, "other_routes_in_r²SCAN": ["Its top lies 0.93 eV under the given one's, and in it Si162–O258 also breaks."], "run_times": ["r²SCAN relaxation in our DFT code (270 atoms): 78 s on 16 vCPUs (AMD EPYC).", "r²SCAN single point with a search for lower states in our DFT code, 4 runs (270 to 271 atoms): 179 to 385 s each on 16 vCPUs (AMD EPYC, Intel Xeon).", "sketches of the reaction's routes from a model of springs: 5 s on 2 vCPUs (AMD EPYC).", "searches for saddles and their ends with a learned potential, and not DFT (271 atoms): 15 s on one shared H100.", "r²SCAN single point in our DFT code, 4 runs (271 atoms): 60 to 225 s each on 16 vCPUs (AMD EPYC, Intel Xeon).", "r²SCAN relaxation of a reaction's end in our DFT code, 8 runs (271 atoms): 106 to 381 s each on 16 vCPUs (AMD EPYC, Intel Xeon, Intel Xeon 6975P-C).", "r²SCAN elastic band in our DFT code, 2 runs (271 atoms): 712 to 2,492 s each on 16 vCPUs (AMD EPYC, Intel Xeon).", "HSE06 relaxation in our DFT code (270 atoms): 419 s on 16 vCPUs (AMD EPYC).", "HSE06 single point with a search for lower states in our DFT code (270 atoms): 41 s on one H200.", "HSE06 relaxation of a reaction's end in our DFT code (271 atoms): 15 s on one H100.", "HSE06 relaxation of a reaction's end in our DFT code (271 atoms): 633 s on 16 vCPUs (AMD EPYC).", "HSE06 elastic band in our DFT code (271 atoms): 3,223 s on 32 vCPUs (Intel Xeon).", "HSE06 single point with a search for lower states in our DFT code, 3 runs (271 atoms): 856 to 1,114 s each on 32 vCPUs (AMD EPYC).", "HISS single point with a search for lower states in our DFT code, 3 runs (271 atoms): 1,138 to 2,461 s each on 32 vCPUs (AMD EPYC, Intel Xeon).", "HISS single point with a search for lower states in our DFT code (270 atoms): 66 s on one H200.", "r²SCAN displacements of hydrogen in our DFT code, 3 runs (271 atoms): 215 to 880 s each on 16 vCPUs (AMD EPYC, Intel Xeon)."]}